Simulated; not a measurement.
{"formula": "Sc6AsN2S3", "space_group": "C2/m", "property": "relaxed structure and formation energy", "method": {"name": "r²SCAN", "program": "dft", "known_error": "On compounds other than oxides and halides in our tests, it missed measured formation enthalpies by 0.06 eV per atom and volumes by 1.6% on average. Its competing phases and elements may have used any of our builds. Put on one zero, their energies agreed within 0.13 meV per atom in nine of ten, but about one magnetic run in fifty ended in another state."}, "notes": ["A learned potential took the relaxation's first steps, and DFT finished it. No distortion of lower symmetry was looked for, except any that an order of spins or orbitals brings, so the crystal may be unstable against one.", "The hull is built from a list of measured and predicted phases of these elements, in the same method. Most of those were relaxed by a learned potential and then loosely by DFT, which in a few left the potential's cell as it was.", "In our tests the cohesive energies of 22 transition metals missed by 0.4 eV per atom on average, and a compound carries its elements' errors in proportion.", "The states at the Fermi level are averaged over about 0.1 eV.", "A label such as Sc1 counts that element's sites, in the structure's order.", "Our list of phases has no other structure of this formula, so none was compared."], "values": {"formation_energy_eV_per_atom": -1.954, "energy_above_hull_meV_per_atom": 106, "cohesive_energy_eV_per_atom": 5.74, "band_gap_eV": 0.0, "states_at_fermi_level_per_eV_per_atom": 0.27, "unenhanced_sommerfeld_coefficient_mJ_per_K2_per_mol_of_atoms": 0.65, "density_g_per_cm3": 4.05, "volume_Å3_per_atom": 16.03, "magnetic_order": "none", "dimensions_of_bonding": 3, "is_polar": false, "nearest_neighbours_Å": {"Sc–N": 2.24, "Sc–S": 2.51, "Sc–As": 2.58}, "neighbours": {"Sc1": "2 N at 2.33 Å, 3 S (1 at 2.51 and 2 at 2.75 Å), 1 As at 2.64 Å and 7 Sc (1 at 3.11, 4 at 3.28 and 2 at 3.51 Å) [ScN₂S₃As octahedron, angles 79 to 98°]", "Sc2": "3 N (1 at 2.24 and 2 at 2.36 Å), 3 S (2 at 2.68 and 1 at 2.75 Å) and 9 Sc at 3.10 to 3.51 Å [ScN₃S₃ octahedron, angles 80 to 96°]", "Sc3": "1 N at 2.25 Å, 3 S (2 at 2.51 and 1 at 2.82 Å), 2 As at 2.58 Å and 7 Sc at 3.28 to 3.59 Å [ScNS₃As₂ octahedron, uneven bonds, angles 82 to 99°]", "As": "6 Sc (4 at 2.58 and 2 at 2.64 Å)", "N": "6 Sc at 2.24 to 2.36 Å", "S1": "6 Sc (4 at 2.51 and 2 at 2.75 Å)", "S2": "6 Sc at 2.51 to 2.82 Å"}, "lowest_mixture_of_other_formulas": [{"formula": "ScS", "space_group": "P6_3/mmc", "share_of_atoms": 0.417, "formation_energy_eV_per_atom": -2.123, "structure_is_by_analogy": true}, {"formula": "ScN", "space_group": "Fm-3m", "share_of_atoms": 0.333, "formation_energy_eV_per_atom": -2.18, "structure_is_from": "the Materials Project"}, {"formula": "Sc3As2S", "space_group": "Immm", "share_of_atoms": 0.25, "formation_energy_eV_per_atom": -1.797, "structure_is_from": "OQMD"}], "energy_above_that_mixture_meV_per_atom": 106}, "structure": {"cell": {"a": 15.638, "b": 3.512, "c": 7.224, "beta": 104.17}, "sites": [["Sc", "4i", 0.1735, 0, 0.1293], ["Sc", "4i", 0.1806, 0, 0.5629], ["Sc", "4i", 0.4768, 0, 0.7316], ["As", "2a", 0, 0, 0], ["N", "4i", 0.3284, 0, 0.6594], ["S", "2c", 0, 0, 0.5], ["S", "4i", 0.3374, 0, 0.1689]], "relaxed_in": "r²SCAN", "before_relaxation": {"source": "a calculated one from the Alexandria database", "space_group": "C2/m", "cell": {"a": 15.691, "b": 3.52, "c": 7.251, "beta": 104.13}, "sites": [["Sc", "4i", 0.1741, 0, 0.1296], ["Sc", "4i", 0.1806, 0, 0.5635], ["Sc", "4i", 0.4761, 0, 0.7305], ["As", "2a", 0, 0, 0], ["N", "4i", 0.3282, 0, 0.6591], ["S", "2c", 0, 0, 0.5], ["S", "4i", 0.3381, 0, 0.1687]]}}, "notes_on_the_results": {"notes": ["Through its 1 As, 2 N and 3 S, Sc1 shares edges with 12 Sc, and corners with 6 Sc (Sc–N/As/S–Sc 171 to 180°). Through its 3 N and 3 S, Sc2 shares edges with 12 Sc, and corners with 6 Sc (Sc–N/S–Sc 171 to 180°). Through its 2 As, 1 N and 3 S, Sc3 shares edges with 12 Sc, and corners with 6 Sc (Sc–N/S/As–Sc 172 to 180°).", "The formation energy is relative to hcp Sc (ferromagnetic in r²SCAN, unlike the real metal; the moments lower that metal by about 40 meV per Sc atom), black As (not its usual form), N₂ molecules and orthorhombic S₈.", "No lower state came from starting with parallel spins."]}, "run_times": {"relaxation_and_ground_state": ["The learned potential PET-MAD, first guess at the structure, which DFT may not use (12 atoms): 12 s on 4 vCPUs (AMD EPYC).", "r²SCAN single point, 2 runs (12 atoms): 11 s (200 k-points, light settings) and 13 s (60 k-points, spin-polarised) on 4 vCPUs (AMD EPYC).", "r²SCAN single point, 3 runs (12 atoms): from 9 s to 13 s (both of those: 200 k-points, spin-polarised, light settings) on 16 vCPUs (AMD EPYC), summing to 34 s.", "r²SCAN relaxation (12 atoms, 225 k-points, 6 steps): 13 s on 16 vCPUs (AMD EPYC).", "r²SCAN single point with band energies (12 atoms, 270 k-points, bands at 386 k-points): 11 s on 16 vCPUs (AMD EPYC).", "Together these used 18 vCPU-minutes."]}}